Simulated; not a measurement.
{"compound": "Ti(C8H13O3)2(OiPr)2", "formula": "C22H40O8Ti", "g_per_mol": 480.4, "ligands_with_charges_guessed_from_their_bond_lengths": {"C8H13O3": "CC([O-])=CC(=O)OC(C)(C)C, bound by 2 O in the start", "OiPr": "CC(C)[O-], bound by 1 O in the start"}, "crystal": "This packing is hypothetical. The start is the measured structure of Zr(C8H13O3)2(OiPr)2 (at 213 K, Patil et al., 2003, doi:10.1039/b304419j; COD 7204673), with its Zr replaced by Ti. A real crystal of the compound, if there is one, may pack or join in another way, which would probably make it less volatile. Some of its sites were disordered, and only one of each was kept. As it's used here, it's in C2/c and is made of molecules, with 2 C22H40O8Ti in a primitive cell.", "method": "Plane-wave PAW DFT in VASP 6.6.1, at 520 eV, without spin–orbit coupling. rev-vdW-DF2 relaxed the crystal, with its cell and in its starting symmetry unless a mode at Γ proved clearly unstable, and the free molecule. r²SCAN-D4, r²SCAN+rVV10 and, in all but the dearest crystals, PBE0-D4 are single points on those structures. The compound is taken to stay this crystal and to evaporate whole: melting, other crystal forms, the loss of a ligand and decomposition weren't calculated, so a value doesn't show that it can be sublimed. Each molecule is in a cube that keeps it over 9 Å from its images, with a dipole correction. The crystal's k-mesh is 2×2×1 for its energies, in a primitive cell of 8.9×8.9×18.2 Å, and repeats over at least 10.5 Å for its relaxation. PBE0's exact exchange is cut off at 7 Å in both phases. No larger or smaller molecule was tried in the vapour. Its vibrations weren't calculated, so it has no vapour pressure, and the crystal's stability is untested.", "known_errors": ["In a check against measurements, rev-vdW-DF2 met our marks for enthalpies and temperatures, but missed our mark for changes between like compounds. They're mostly halides, carbonyls, cyclopentadienyls and β-diketonates, with no amide or alkoxide. Some vibrations, single points and gases' shapes were redone after its first scores.", "On 69 measured crystals the enthalpy's mean error was 13% in rev-vdW-DF2, 13% in r²SCAN-D4, 19% in r²SCAN+rVV10 and 11% in PBE0-D4, with biases of +8%, +3%, +17% and +3%. Part of that is the measurements', as two of one compound differ by 13% on average, in the 39 that have several. In rev-vdW-DF2 the change between 92 like pairs was off by 14 kJ/mol (81% of its mean size), with the right sign in 40 of the 53 changes of 10 kJ/mol or more.", "On 29, the kelvins at which a measured pressure is reached were off by 8%, 12%, 8% and 12%, in that order of methods, and the pressures by a mean 1.0, 1.6, 1.0 and 1.7 powers of ten. For the 16 metal-organics, hypothetical packings included, log10 of the calculated pressure over the measured one averaged +1.2, +1.9, +0.1 and +2.4, and 9 M(acac)3's entropies of sublimation were 12 to 20% too high, which r²SCAN+rVV10's high enthalpies offset.", "Hypothetical packings were off by 24% in 25 enthalpies and 15% in 6 temperatures, in rev-vdW-DF2. The worst temperature, ZrBr4's, was off by -44%.", "A second DFT program, our DFT code, repeated 44 early crystals' static energies on the same structures. It differed by a mean 1.5% in r²SCAN+rVV10, but was always lower in rev-vdW-DF2: by 4 to 7% for compounds with carbon, and by up to 18% for halides.", "In small crystals, 680 eV (six tested) or finer grids (five) moved the static energies by 0.6% at most. Another 3 Å on the least vacuum and the mesh's least repeat (eleven) moved them by up to 0.3%, or 2% in SbI3. A larger cell for the vibrations moved six crystals' entropies by up to 1.6%, and their lowest optical modes by up to 7%, but in 39 whose first cell had forces of over 0.04 eV/Å it moved the entropy by up to 6%, and in 17 of those a low mode by 10 to 58%. ", "For a random 30 early molecules of over 35 atoms, a longer search of the gas's shapes, from another seed, gained at most 0.6 kJ/mol (0.3% of the static energy). "], "spin": {"net_unpaired_electrons": "0", "about": "No other spin of the crystal's own molecule was calculated."}, "sublimation": [{"change": "Ti(C8H13O3)2(OiPr)2, crystal → Ti(C8H13O3)2(OiPr)2, gas", "static_energy_kJ_per_mol": {"rev-vdW-DF2": 129.8, "r²SCAN-D4": 109.7, "r²SCAN+rVV10": 131.0, "PBE0-D4": 108.9, "range": "22.1 kJ/mol, 18% of their mean size"}, "enthalpy_at_298_K_kJ_per_mol_guessed_as_2RT_less": {"rev-vdW-DF2": 124.9, "r²SCAN-D4": 104.7, "r²SCAN+rVV10": 126.1, "PBE0-D4": 104.0, "range": "22.1 kJ/mol, 19% of their mean size"}}], "parts_of_the_first_static_energy_kJ_per_mol": {"parting_the_rigid_molecules_in_rev-vdW-DF2": 150.5, "their_relaxing_in_the_gas_in_rev-vdW-DF2": -20.7, "the_D4_term_of_r²SCAN-D4": 88.3, "the_D4_term_of_PBE0-D4": 139.4}, "in_rev-vdW-DF2": {"mean_bonds_Å": {"relaxed_crystal": {"Ti–O": 1.979}, "gas": {"Ti–O": 1.979}}, "crystal": {"density_g_per_cm3": 1.224, "short_contacts_between_molecules_Å": {"H···H": 2.14, "C···H": 2.76, "O···H": 2.62}, "space_group": "C2/c", "hall_symbol": "-C 2yc", "cell_Å_and_degrees": [9.757, 14.822, 18.249, 90.0, 99.009, 90.0], "fractional_sites": "Ti 0.5000 0.7981 0.7500; O 0.4872 0.0279 0.6014; O 0.5321 0.9093 0.6806; O 0.3009 0.8194 0.7086; O 0.5422 0.7213 0.6797; C 0.4457 0.9574 0.6391; C 0.2995 0.9445 0.6268; C 0.2358 0.8780 0.6628; C 0.5798 0.3731 0.6525; C 0.5499 0.6577 0.5591; C 0.2658 0.2177 0.6375; C 0.6273 0.1385 0.5583; C 0.7228 0.9817 0.5834; C 0.6863 0.0848 0.6898; C 0.6263 0.6711 0.6380; C 0.6354 0.0569 0.6098; H 0.2362 0.9903 0.5890; H 0.5454 0.3029 0.6567; H 0.5320 0.4021 0.5992; H 0.5425 0.4117 0.6972; H 0.4511 0.6219 0.5589; H 0.6146 0.6186 0.5261; H 0.5277 0.7238 0.5322; H 0.3362 0.1720 0.6136; H 0.3132 0.2362 0.6942; H 0.7513 0.7796 0.6037; H 0.5919 0.1188 0.5003; H 0.7302 0.1704 0.5621; H 0.5549 0.1888 0.5747; H 0.7357 0.9253 0.6229; H 0.8261 0.0087 0.5785; H 0.6741 0.9571 0.5285; H 0.6142 0.1341 0.7083; H 0.7881 0.1181 0.6930; H 0.6958 0.0267 0.7275; H 0.1449 0.1043 0.6652"}, "gas": {"Ti(C8H13O3)2(OiPr)2": {"search": "The learned potential OrbMol-v2 relaxed 64 shaken starts, with any groups turned, and no other isomer tried. DFT relaxed the shape that it has in the crystal's start, and the potential's lowest. The second ended lower, by 5.8 kJ/mol.", "ligand_atoms_at_bonding_distance": "Ti has 6 O", "dipole_D": 3.87, "structure_Å": "Ti 0.021 -0.108 -1.298; O 1.965 1.975 1.963; O -2.021 -1.622 2.228; O 1.259 0.676 0.237; O -1.152 -0.529 0.433; O -0.854 1.684 -1.154; O 0.876 -1.849 -0.823; O 1.335 0.229 -2.501; O -1.340 -0.690 -2.344; C 1.150 1.737 0.913; C -1.170 -1.545 1.182; C 0.213 2.776 0.669; C -0.342 -2.692 1.037; C -0.719 2.697 -0.354; C 0.629 -2.775 0.052; C -1.684 3.826 -0.599; C 1.507 -3.992 -0.057; C 3.156 -0.498 -3.874; C 3.306 1.604 -2.457; C -3.172 -0.223 -3.813; C -3.335 -1.985 -1.991; C 4.007 0.711 1.365; C 2.231 -0.304 2.873; C 3.569 1.679 3.642; C -3.869 -0.135 1.499; C -2.037 0.698 3.048; C -3.648 -1.071 3.817; C 2.751 0.186 -2.572; C -2.756 -0.633 -2.403; C 2.952 0.971 2.439; C -2.897 -0.489 2.623; H 0.246 3.655 1.311; H -0.472 -3.507 1.746; H -1.577 4.176 -1.638; H -1.526 4.667 0.088; H -2.715 3.453 -0.490; H 1.406 -4.424 -1.065; H 1.259 -4.754 0.694; H 2.560 -3.692 0.061; H 2.723 -1.507 -3.923; H 4.253 -0.579 -3.945; H 2.789 0.081 -4.736; H 4.408 1.593 -2.476; H 2.975 2.073 -1.519; H 2.947 2.217 -3.298; H -2.723 0.745 -4.074; H -4.268 -0.136 -3.884; H -2.830 -0.975 -4.542; H -2.997 -2.260 -0.981; H -3.001 -2.766 -2.692; H -4.436 -1.954 -1.998; H 3.589 0.158 0.516; H 4.827 0.121 1.804; H 4.427 1.662 1.003; H 1.427 -0.064 3.587; H 2.948 -0.969 3.380; H 1.799 -0.841 2.020; H 4.047 2.620 3.332; H 4.330 1.034 4.104; H 2.799 1.908 4.392; H -3.357 0.348 0.658; H -4.633 0.554 1.892; H -4.381 -1.039 1.135; H -1.314 0.388 3.819; H -2.683 1.477 3.481; H -1.493 1.131 2.199; H -4.235 -1.951 3.514; H -4.334 -0.317 4.231; H -2.944 -1.376 4.605; H 3.117 -0.423 -1.720; H -3.096 0.145 -1.689"}}}, "run_times": ["r²SCAN single point on a molecule, to choose its spin, in VASP (71 atoms): 55 s on 32 vCPUs (AMD EPYC).", "rev-vdW-DF2 relaxation of a crystal and its cell in VASP (142 atoms): 2,426 s on 16 vCPUs (AMD EPYC).", "single points on a crystal, up to r²SCAN+rVV10, in VASP (142 atoms): 1,124 s on 16 vCPUs (AMD EPYC).", "single points on a crystal, up to PBE0, in VASP (142 atoms): 3,246 s on 16 vCPUs (AMD EPYC).", "rev-vdW-DF2 single point on a molecule in its crystal's shape, in VASP (71 atoms): 178 s on 32 vCPUs (AMD EPYC).", "a search of a molecule's shapes, with the learned potential OrbMol-v2 (71 atoms): 589 s on 8 vCPUs (AMD EPYC).", "rev-vdW-DF2 relaxation of a molecule in VASP, 2 runs (71 atoms): 1,023 to 1,328 s each on 32 vCPUs (AMD EPYC).", "single points on a molecule, up to r²SCAN+rVV10, in VASP (71 atoms): 515 s on 32 vCPUs (AMD EPYC).", "single points on a molecule, up to PBE0, in VASP (71 atoms): 908 s on 32 vCPUs (AMD EPYC)."]}